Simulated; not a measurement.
{"formula": "ZnTa2O6", "space_group": "P321", "property": "spin–orbit splittings at the band edges", "method": {"name": "r²SCAN with spin–orbit coupling", "program": "dft", "known_error": "In our tests on 11 semiconductors with no atom heavier than tellurium, r²SCAN's split-off energies were typically 5% under the measured ones (in Carrier and Wei, arXiv:cond-mat/0403409), while its gaps are usually too narrow, and its spin splittings have had only one test against measurement (Sakano et al., arXiv:1205.3005)."}, "notes": ["The bands, and so the gap, were made self-consistent with spin–orbit coupling, with no atom moved.", "Coordinates of k are in the reciprocal axes of the conventional cell.", "The remaining notes are on the crystal's structure and ground state.", "In a wide-gap oxide of Ti, V, Nb, Ta, Mo or W, the gap in r²SCAN is typically 0 to 15% below the measured edge of absorption, by our tests."], "structure": {"cell": {"a": 8.702, "c": 4.572}, "sites": [["Zn", "1a", 0, 0, 0], ["Zn", "2d", "1/3", "2/3", 0.4902], ["Ta", "3e", 0.6371, 0, 0], ["Ta", "3f", 0.3027, 0, 0.5], ["O", "6g", 0.0995, 0.541, 0.7392], ["O", "6g", 0.111, 0.8786, 0.7624], ["O", "6g", 0.2105, 0.7805, 0.2557]], "relaxed_in": "r²SCAN", "starting_structure": "a calculated one from the Alexandria database"}, "values": {"r²SCAN_gap_without_the_coupling_eV": 3.64, "r²SCAN_gap_with_the_coupling_eV": 3.6, "valence_top_at": "near k = (0, 0, 0.23)", "conduction_bottom_at": "near k = (0.29, 0.29, 0)", "valence_spin_splitting_meV": 15, "conduction_spin_splitting_meV": 13}, "measured": ["Measured on ZnTa2O6 (Pbcn): band gap 4.36 eV."], "ground_state": {"method": "r²SCAN", "program": "dft", "energy_above_hull_meV_per_atom": 17, "magnetic_order": "none"}, "notes_on_the_results": {"notes": ["Without the coupling, the conduction edge at K has three levels within 235 meV. With it, the second pair of levels there lies 179 meV higher than the first, and the third 240 meV higher. The closest fit to one threefold level has a split-off energy of 79 meV, with the reverse of the coupling's sign in p orbitals. That doesn't count as a value, since unrelated levels can fit an energy so far under their spread by chance.", "Without the coupling, the valence edge isn't a threefold level that lies clear of the other bands, so it gets no split-off energy.", "Spins at the valence edge: the band's two branches lie 15 meV apart, with their spins along [0 0 1]. The edge is a valley away from the k-points at which time reversal makes them meet, so it has no linear coefficient. Of such points the band comes nearest to the edge at A, 113 meV lower, near which its branches part by 2αk, with α of 0.11 eV Å along [0 0 1] and next to nothing across it.", "Spins at the conduction edge: the band's two branches lie 13 meV apart. The edge is a valley away from the k-points at which time reversal makes them meet, so it has no linear coefficient. Of such points the band comes nearest to the edge at M, 19 meV higher, near which its branches part by 2αk, with α of 0.16 eV Å roughly along [2 1 −1], 0.09 along [0 1 0], and next to nothing at right angles to both.", "The remaining notes are on the crystal's structure and ground state.", "The crystal lies 17 meV per atom above another structure of this formula, a measured one (COD 2002311) in space group Pbcn."]}, "run_times": {"this_property": ["r²SCAN+SOC single point with band energies (27 atoms, 36 k-points, with a search for the band edges over many further k-points): 86 s on 16 vCPUs (AMD EPYC)."]}}